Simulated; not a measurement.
{"formula": "LaIn", "space_group": "Pmma", "property": "optical response and colour of a metal", "method": {"name": "r²SCAN", "program": "dft", "known_error": "In our tests on 21 metals, its reflectance near 633 nm missed the measured one by 4 percentage points in the median, but by 19 to 28 in copper, TiN and AuAl₂, and in an earlier test by 38 in VN."}, "notes": ["The spectrum is that of independent particles, without local fields or spin–orbit coupling. The free electrons' damping isn't calculated, but taken as 0.1 eV. The transitions between bands are smeared by 0.1 eV, and their lifetimes, which would smooth peaks and dips, are left out.", "A reflectance is a flat surface's at normal incidence, and the colour is that of its mirror reflection in daylight. They and ε are means over polarisations. The film is free-standing and has that mean ε, and the sunlight is AM1.5G. The sphere is far smaller than the wavelength, and a value for a range is a mean over photon energy.", "r²SCAN misplaces the f levels of La, so the transitions from or to them are unreliable.", "The lowest plasmon is taken as the first energy at which ε₁ rises through zero with an ε₂ under 2, or under 5 if that zero is sharp. The strongest peak of energy loss can lie far higher. Over 8 eV ε₁ often grazes zero, so the plasmon can be many eV wide, and another zero could have counted. Its energy hasn't been tested against measurement."], "caution": "The crystal's structure or ground state is in some doubt; see the notes after the results.", "values": {"unscreened_plasma_energy_of_free_electrons_eV": 2.27, "least_unscreened_plasma_energy_over_polarisations_eV": 2.18, "polarisation_of_plasmon_and_onset": "along a", "lowest_plasmon_eV": 11.45, "interband_onset_eV": null, "reflectance_percent": {"450 nm": 59, "550 nm": 60, "633 nm": 59, "650 nm": 59}, "permittivity_at_633_nm": {"ε1": -3.0, "ε2": 24}, "interband_ε2": {"0.5 eV": 60, "0.75 eV": 52, "1 eV": 46, "1.25 eV": 36, "1.5 eV": 29, "2 eV": 24, "3 eV": 11, "5 eV": 6.9}, "plasmonic_quality_−ε1/ε2_at_633_nm": 0.12, "colour_CIELAB": {"L*": 81, "a*": 1, "b*": 0, "C*": 1}, "sunlight_absorbed_by_an_opaque_piece_percent": 39, "daylight_through_a_10_nm_film_percent": 21, "width_of_hyperbolic_range_eV": 0.0, "absorption_of_a_small_sphere_in_water_um2_per_um3": {"400 to 700 nm": 16, "700 to 1350 nm": 4.5}, "mean_interband_ε2_from_800_to_2500_nm": 44}, "structure": {"cell": {"a": 5.093, "b": 4.439, "c": 5.326}, "sites": [["La", "2e", 0.25, 0, 0.2122], ["In", "2f", 0.25, 0.5, 0.6962]], "relaxed_in": "r²SCAN", "starting_structure": "a calculated one from the Alexandria database"}, "ground_state": {"method": "r²SCAN", "program": "dft", "energy_above_hull_meV_per_atom": 11, "magnetic_order": "none"}, "notes_on_the_results": {"notes": ["The free electrons' plasma energy is 2.27 eV (2.4 along a, 2.2 along b and 2.2 along c). The plasmon is given for light polarised along a, where the crystal conducts best. That polarisation's ε₁ first rises through zero at 0.28 eV, but with an ε₂ of 73 that is too damped to count as a plasmon. The lowest zero that is sharp, or has little loss, is the plasmon at 11.45 eV.", "For light polarised along a, the ε₂ of the transitions between bands is already over 1 at 0.3 eV, the lowest energy that is looked at, so no onset is given. A clear window, in which it stays under 1 just above the plasmon, is looked for only where the plasmon lies under 5 eV.", "At 633 nm, depending on the polarisation, it reflects 61% along a, 57% along b and 59% along c, a contrast of 4 points.", "The absorption of a small sphere of it in water has no strong, clear peak between 0.5 and 5 eV, but rises to 71 μm² per μm³ by 5 eV. The sphere's plasmon needs ε₁ near −3.5 and a small ε₂.", "From 4.09 eV to 5.30 eV, ε₁ is negative for one polarisation and positive for another, and that is the widest of several such stretches. But to count as hyperbolic it has to be larger in size than ε₂ in both, and no such range is 0.05 eV wide. Within that stretch it comes nearest at 4.52 eV, where ε is −2.8 + 7.9i along a, 1.9 + 6.0i along b and −2.0 + 7.6i along c.", "The remaining notes are on the crystal's structure and ground state.", "The crystal lies 11 meV per atom above another structure of this formula, one from our own calculations in space group I4/mmm."]}, "run_times": {"this_property": ["r²SCAN single point with independent-particle optics (4 atoms, 504 k-points, 252-point k-mesh for the optics, 83 bands, k·p interpolation between the k-points): 64 s on 4 vCPUs (Intel Xeon)."]}}